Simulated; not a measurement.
{"formula": "BeSe", "space_group": "P6_3mc", "property": "point defect", "of": {"defect": "F on Se's site"}, "method": {"name": "HSE06 supercell at one k-point, with the atoms held where r²SCAN left them after a search in PBEsol, and corrected for its size", "program": "VASP 6.6.1, with our DFT code for the band gap and the permittivities, and pydefect 0.10.1 for the correction"}, "notes": ["Charges from +1 to −1 were calculated, in a supercell of 56 atoms whose images lie 9.6 Å apart. There, at one mean-value k-point, away from Γ, VASP relaxed 13 defect structures with PBEsol, and then, with r²SCAN, the best at each charge that the defect held. A relaxation stops, often at its first step in the second functional, once it is predicted to gain under 4 meV more in the first or 8 meV in the second, and that gain is counted. One that runs out of steps may have up to 50 meV left. The size correction (after Kumagai and Oba) uses a static permittivity of 7.3 to 7.7 by axis.", "Only the nearest neighbours are listed, so longer bonds may be left out.", "The remaining notes are on the crystal's structure and ground state.", "The gap in r²SCAN is typically 20 to 30% too narrow, by our tests."], "caution": "Some of these results are doubtful; see the notes after them.", "values": {"host_band_gap_eV": 4.12, "stable_charges": [1, -1], "further_charges_may_be_stable": true, "transition_levels": [{"charges": "+1/-1", "above_valence_band_eV": 2.8, "below_conduction_band_eV": 1.32}]}, "structure": {"cell": {"a": 3.64, "c": 6.004}, "sites": [["Be", "2b", "1/3", "2/3", 0], ["Se", "2b", "1/3", "2/3", 0.3738]], "relaxed_in": "r²SCAN", "starting_structure": "a calculated one from the Alexandria database"}, "ground_state": {"method": "r²SCAN", "program": "our DFT code", "energy_above_hull_meV_per_atom": 7, "magnetic_order": "none"}, "notes_on_the_results": {"notes": ["VASP then ran HSE06 on three of the defect's structures and on the perfect cell, with the atoms held. Those are the states that were stable in r²SCAN or might become so, and the hybrid hasn't tested any other charge. The valence-band top is the perfect cell's highest level, moved by r²SCAN's step from its k-point to the true top, and the gap of 4.1 eV is HSE06's by our DFT code.", "As the Fermi level rises through the gap, the defect's charge goes from +1 to −1. (+1/−1) lies 2.80 eV above the valence-band top and 1.32 eV below the conduction-band bottom. It takes more than one electron at once, but there the charge 0 lies 0.01 eV higher, so near that a negative U isn't shown.", "Counting from the valence-band top, the study from r²SCAN's energies, in the same gap, has (+1/0) at 2.74 eV; (0/−1) at 2.82 eV.", "At a charge of +1, it has 2 Be at 1.64 Å, where Se had 4 Be at 2.24 Å (of which 2 Be are now 3.23 to 3.32 Å away), and lies 0.8 Å off the site. At a charge of −1, it has 2 Be at 1.58 Å, where Se had 4 Be at 2.24 Å (of which 2 Be are now 2.86 to 2.93 Å away), and lies 1.2 Å off the site, and one Be atom has moved 0.9 Å off its site.", "HSE06 often makes so wide a gap too narrow, by a few tenths of an eV or, in the widest, by over 2 eV, so levels may lie further from one edge or both than is given, and one just inside the true gap may be missed.", "The remaining notes are on the crystal's structure and ground state.", "The crystal lies 7 meV per atom above another structure of this formula, one from the Materials Project in space group F-43m."], "on_the_method": {"known_error": "Twenty donors' levels were 0.13 eV from measured ones on average, but the eight deeper than 0.1 eV were 0.3 off and the worst 1.2."}}, "run_times": {"this_property": ["Our DFT code, r²SCAN single point (4 atoms, 196 k-points): 4 s on 4 vCPUs (Intel Xeon).", "Our DFT code, HSE06 single point with band energies (4 atoms, 75 k-points, bands at 4 k-points): 7 s on 16 vCPUs (AMD EPYC).", "Our DFT code, r²SCAN single point with band energies (4 atoms, 320 k-points, bands at 4 k-points): 4 s on 4 vCPUs (Intel Xeon).", "Our DFT code, r²SCAN DFPT Γ-point phonons, permittivity and Born charges with their ground state (4 atoms, 196 k-points, further k-points of its own for the field's response): 19 s on 4 vCPUs (AMD EPYC).", "pydefect, finite-size charge corrections, 13 runs: 2 s each on 4 vCPUs, summing to 26 s.", "Its runs, timed or not, include those on the perfect crystal, and the semilocal search for the defect's structures."]}}